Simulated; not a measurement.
{"formula": "RbICl4", "space_group": "I4/mcm", "property": "effective masses", "method": {"name": "r²SCAN+rVV10 without spin–orbit coupling or phonons, as the bare bands' conductivity masses, averaged over each edge's carriers at 300 K", "program": "The DFT code and BoltzTraP2 26.3.1", "known_error": "We have no test on bands as narrow as its holes', whose masses depend strongly on the functional, and whose real carriers often hop as small polarons, while in our tests the electrons' masses of 12 semiconductors were 8% off HSE06's."}, "notes": ["A carrier's mass is the harmonic mean over directions.", "The distance to the next band is the least at one k-point, among the states within 0.1 eV of the edge.", "A density-of-states mass gives the effective density of states at 300 K, and can lie under the conductivity mass where a band isn't parabolic.", "Spin–orbit coupling on its heavy atoms can change the masses markedly.", "Coordinates of k are in the reciprocal axes of the conventional cell.", "The remaining notes are on the crystal's structure and ground state.", "The gap of a halide in r²SCAN+rVV10 is typically 25 to 35% too narrow, by our tests."], "values": {"electron_mass_mₑ": 1.3, "electron_masses_by_direction_mₑ": {"in the ab plane": 1.9, "along c": 0.79}, "electron_density_of_states_mass_mₑ": 2.5, "effective_density_of_conduction_states_at_300_K_per_cm3": 1e+20, "conduction_bottom_at": "zone-boundary point k = (0, 0, 1)", "distance_to_the_next_conduction_band_eV": 0.04, "hole_mass_mₑ": 26, "hole_masses_by_direction_mₑ": {"in the ab plane": 39, "along c": 16}, "hole_density_of_states_mass_mₑ": 21, "effective_density_of_valence_states_at_300_K_per_cm3": 2.4e+21, "valence_top_at": "near k = (0.46, 0, 0)", "distance_to_the_next_valence_band_eV": 0.0}, "structure": {"cell": {"a": 7.632, "c": 13.671}, "sites": [["Rb", "4a", 0, 0, 0.25], ["I", "4d", 0, 0.5, 0], ["Cl", "16l", 0.1667, 0.6667, 0.129]], "relaxed_in": "r²SCAN+rVV10", "starting_structure": "a calculated one from the Open Quantum Materials Database"}, "ground_state": {"method": "r²SCAN+rVV10", "program": "dft", "energy_above_hull_meV_per_atom": 12, "magnetic_order": "none"}, "notes_on_the_results": {"notes": ["The remaining notes are on the crystal's structure and ground state.", "The crystal lies 12 meV per atom above another structure of this formula, one from Alexandria in space group C2/c."]}, "run_times": {"this_property": ["r²SCAN+rVV10 single point with band energies (12 atoms, 3×3×3 k-mesh, bands at 20 k-points): 19 s on 4 vCPUs (Intel Xeon).", "r²SCAN+rVV10 single point with band energies, 5 runs (12 atoms, 3×3×3 k-mesh): from 17 s (bands at 136 k-points) to 51 s (bands at 320 k-points) on 16 vCPUs (Intel Xeon), summing to 2.4 min.", "BoltzTraP2, band interpolation and Boltzmann transport (12 atoms, 6 bands, 513 irreducible k-points): 10 s on 4 vCPUs (Intel Xeon).", "Together these used 41 vCPU-minutes."]}}